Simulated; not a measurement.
{"formula": "TiPd8Sb2", "space_group": "C2/m", "property": "electric field gradients and quadrupole couplings", "method": {"name": "r²SCAN", "program": "our DFT code", "known_error": "In our tests on 74 crystals, 83 quadrupole couplings of various elements lay typically 10% from the measured ones, and within 25% four times in five, though small ones can be far off."}, "notes": ["The gradients are for atoms at rest. Vzz is the tensor's principal value of largest size. A coupling is the size of eQVzz/h, for the isotope's tabulated quadrupole moment Q (Stone, IAEA, INDC(NDS)-0833, 2021). A site's number counts its element's sites in the structure's order.", "Spin–orbit coupling is left out, which can move the gradients at and beside Sb. In our tests it moved some heavy elements' by next to nothing, and Bi's in Bi₂Se₃ by over half."], "caution": "Some of these results are doubtful; see the notes after them.", "values": {"sites": {"Ti": {"Vzz_1e21_V_per_m2": -2.02, "asymmetry": 0.47, "isotope": "49Ti", "quadrupole_coupling_size_MHz": 12.1, "highest_NQR_line_MHz": 2.53}, "Pd1": {"Vzz_1e21_V_per_m2": 5.15, "asymmetry": 0.63, "isotope": "105Pd", "quadrupole_coupling_size_MHz": 82.1, "highest_NQR_line_MHz": 23.1}, "Pd2": {"Vzz_1e21_V_per_m2": 5.03, "asymmetry": 0.23, "isotope": "105Pd", "quadrupole_coupling_size_MHz": 80.2, "highest_NQR_line_MHz": 23.8}, "Pd3": {"Vzz_1e21_V_per_m2": 5.17, "asymmetry": 0.98, "isotope": "105Pd", "quadrupole_coupling_size_MHz": 82.5, "highest_NQR_line_MHz": 21.9}, "Pd4": {"Vzz_1e21_V_per_m2": 3.93, "asymmetry": 0.91, "isotope": "105Pd", "quadrupole_coupling_size_MHz": 62.8, "highest_NQR_line_MHz": 16.8}, "Sb": {"Vzz_1e21_V_per_m2": -7.32, "asymmetry": 0.48, "Vzz_axis": "towards a neighbouring Pd", "isotope": "121Sb", "quadrupole_coupling_size_MHz": 96.1, "highest_NQR_line_MHz": 27.7}}}, "structure": {"cell": {"a": 14.772, "b": 4.047, "c": 6.431, "beta": 111.11}, "sites": [["Ti", "2a", 0, 0, 0], ["Pd", "4i", 0.088, 0, 0.4466], ["Pd", "4i", 0.1708, 0, 0.9297], ["Pd", "4i", 0.3523, 0, 0.7864], ["Pd", "4i", 0.4657, 0, 0.2439], ["Sb", "4i", 0.3037, 0, 0.3339]], "relaxed_in": "r²SCAN", "starting_structure": "a calculated one from the Alexandria database"}, "ground_state": {"method": "r²SCAN", "program": "our DFT code", "energy_above_hull_meV_per_atom": 43, "magnetic_order": "none"}, "notes_on_the_results": {"notes": ["By Löwdin's projections, Sb's p orbital along the axis of Vzz holds 1.15 electrons, and the two across it 1.08 each on average. These counts move charge from anions to cations, so they compare only between sites with like neighbours, and to about 0.03 electron. In our tests an imbalance of under 0.2 electron followed the gradient poorly.", "The gradient at Pd1, Pd2, Pd3 and Pd4 is what is left of large parts that cancel. In our repeats of gradients over 0.3 × 10²¹ V/m² that passed our other checks, our DFT code's and VASP's sizes differed by over a quarter at 3 of 36 sites of Pd and 12 of 55 of Pt.", "At Ti, Pd1, Pd2, Pd3 and Pd4, a coarser mesh of k-points may change the gradient by up to a quarter, or by 0.04 × 10²¹ V/m² where it is small.", "Where the asymmetry is near 1, Vzz's sign and axis say little."]}, "run_times": {"this_property": ["Our DFT code, r²SCAN single point with electric field gradients, 2 runs (11 atoms): 16 s (1,080 k-points) and 16 s (512 k-points) on 16 vCPUs.", "Our DFT code, r²SCAN single point (11 atoms, 512 k-points): 18 s on 16 vCPUs (Intel Xeon).", "Together these used 13 vCPU-minutes."]}}